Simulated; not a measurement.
{"material": "Fd-3m LaRh₂(111) on Pm-3m MgAu(111)", "family": "joints between two conductors", "design": {"substrate": "MgAu", "film": "LaRh2", "fit": 1}, "method": "One abrupt interface between two stoichiometric slabs in vacuum, at 0 K, with the film strained to the substrate. Indices are on the axes of each space group's standard setting. Each crystal was relaxed beforehand in r²SCAN+rVV10 in VASP. The learned potential PET-MAD ranked its faces and endings, and with D3 chose the arrangement, and but for magnetic metals and some other magnets set the film's thinning and inner displacements and each slab's far face, which DFT holds as they are. r²SCAN+rVV10 in our DFT code (PAW, 480 eV, dipole correction) relaxed up to 6 Å on each side of the interface, and the same atoms of each slab alone, for up to three pairs of endings. The values are those of the pair with the highest work of separation less the cost of its two cuts, which is the potential's less what the bare slabs gain in DFT.", "check_against_measurements": {"summary": "The works were compared with published values for 30 pairs. The 6 pairs of solid elements, whose values rest on estimated surface energies, were 0.27 J/m² off (root mean square), but the 24 of a metal on a carbide, nitride or boride, mostly measured as liquid drops and then raised by 28% (the median by which the solid metals' calculated surface energies exceed their liquids' measured surface tensions), were 1.3 J/m² too high on average, and their differences hardly beat predicting none (1.15 against 1.26 J/m²). The work functions of 41 faces, nearly all of elements, were 0.31 eV off, and 0.11 eV too low on average. Works between other compounds, and the distance, are unchecked. About a fifth of the library was added after this comparison: most of its magnets, ordered alloys and semimetals, every crystal of over 24 atoms, and those with Pr, Nd or a noble gas.", "properties": {"work of separation": {"bar": "missed, with an error in a change of 1.18 J/m², against a bar of 0.45 and 1.44 for predicting no change", "least_change_taken_as_resolved": "1.45 J/m²"}, "contact potential": {"bar": "missed, with an error in a change of 0.41 eV, against a bar of 0.30 and 0.82 for predicting no change", "least_change_taken_as_resolved": "0.45 eV"}}}, "warnings": ["Nothing tests how far the two crystals would react in time, or whether this interface could be grown. Other faces, endings or oxygen contents can give very different values."], "caution": "Some of these results are doubtful; see the notes after them.", "substrate": {"formula": "MgAu", "space_group": "Pm-3m", "lattice_lengths_A": [3.253, 3.253, 3.253], "face": "(111)", "cells_in_the_ending": 1, "outer_planes_before_relaxing": "Mg, Au at 0.9 Å, Mg at 1.9 Å, Au at 2.8 Å", "on_the_relaxed_bare_face": "each element's outermost atom lies at a depth of 0.0 Å for Mg and 0.9 Å for Au", "bare_work_function_eV": 3.52}, "film": {"formula": "LaRh2", "space_group": "Fd-3m", "lattice_lengths_A": [7.628, 7.628, 7.628], "face": "(111)", "cells_in_the_ending": 1, "outer_planes_before_relaxing": "Rh, La at 0.6 Å, Rh₃ at 2.2 Å", "on_the_relaxed_bare_face": "each element's outermost atom lies at a depth of 0.0 Å for Rh and 0.3 Å for La", "note": "The lattice lengths are the unstrained crystal's, and the bare levels the strained film's.", "bare_work_function_eV": 3.07}, "fit": "3 cells of LaRh₂(111) on 4 of MgAu(111), with [11-2] along [10-1], in 73.3 Å² and 110 atoms; the film is strained by −1.5% and −1.5% in the plane and +1.4% along its normal", "values": {"work_of_separation_J_per_m2": 2.34, "shortest_distance_across_A": 2.53, "contact_potential_eV": -0.45}, "standard_errors": {}, "definitions": {"work_of_separation_J_per_m2": "The energy to part the interface into two relaxed slabs, with the film still strained.", "shortest_distance_across_A": "The shortest distance between an atom of the substrate and one of the film.", "contact_potential_eV": "The film's work function less the substrate's, on the bare faces that join."}, "search": ["the learned potential PET-MAD, with D3's dispersion, relaxed 32 placings of 4 pairs of endings, and has a work of separation of 2.55 J/m² for this one", "MgAu ends, before relaxing and in one cell of its face, in Mg, Au at 0.9 Å, Mg at 1.9 Å, Au at 2.8 Å", "LaRh₂ ends, before relaxing and in one cell of its face, in Rh, La at 0.6 Å, Rh₃ at 2.2 Å"], "other_endings": ["in the same DFT with MgAu ending in Au, Mg at 0.9 Å, Au at 1.9 Å, Mg at 2.8 Å, which ranks 0.26 J/m² behind: contact potential −1.31 eV and work of separation 2.07 J/m², with a bare work function of 4.38 eV for MgAu and Rh–Au nearest across (its joined cell's furthest atom, of Au, moved 1.16 Å)", "in the same DFT with MgAu ending in Au, Mg at 0.9 Å, Au at 1.9 Å, Mg at 2.8 Å and LaRh₂ ending in La, Rh₃ at 1.7 Å, which ranks 0.42 J/m² behind: contact potential −2.13 eV and work of separation 1.91 J/m², with a bare work function of 4.38 eV for MgAu, a bare work function of 2.25 eV for LaRh₂ and Rh–Au nearest across (its joined cell's furthest atom, of Au, moved 1.72 Å; less sure, for a rearranged joined cell and the start of a reaction or of mixing)"], "bonding": "shortest distance across 2.53 Å (Rh–Mg, the film's atom first); contacts within 1.17 times their covalent radii and 0.7 Å of both atoms' shortest: Rh–Mg 19.1 per nm² at 2.53–3.16 Å, Rh–Au 5.5 per nm² at 2.71–2.90 Å, La–Au 2.7 per nm² at 3.03–3.14 Å, La–Mg 12.3 per nm² at 3.17–3.70 Å", "structure": {"cell_A": [[9.202, 0.0, 0.0], [-4.601, 7.969, 0.0], [0.0, 0.0, 40.32]], "symbols": "Au Mg Au Mg Au Mg Au Mg Au Mg Au Mg Au Mg Au Mg Au Mg Au Mg Au Mg Au Mg Au Mg Au Mg Au Mg Au Mg Au Mg Au Mg Au Mg Au Mg Au Mg Au Mg Au Mg Au Mg Au Mg Au Mg Au Mg Au Mg La Rh Rh Rh La Rh La Rh Rh Rh La Rh La Rh Rh Rh La Rh La Rh Rh Rh La Rh La Rh Rh Rh La Rh La Rh Rh Rh La Rh La Rh Rh Rh La Rh La Rh Rh Rh La Rh La Rh Rh Rh La Rh", "substrate_atoms": 56, "positions_from_the_learned_potential_A": [[2.3, 1.33, 7.21], [-4.6, 7.97, 7.83], [0.0, 2.66, 8.69], [2.3, 1.33, 9.82], [4.6, 7.97, 10.69], [0.0, 2.66, 11.59], [2.3, 1.33, 12.57], [0.0, 0.0, 13.51], [-0.03, 2.62, 14.68], [2.31, 1.34, 15.4], [0.01, 0.02, 16.23], [0.58, 2.8, 17.78], [2.49, 0.99, 18.29], [8.91, 0.1, 18.87], [0.0, 5.31, 7.21], [-2.3, 3.98, 7.83], [-2.3, 6.64, 8.69], [0.0, 5.31, 9.82], [6.9, 3.98, 10.69], [-2.3, 6.64, 11.59], [-0.0, 5.31, 12.57], [-2.3, 3.98, 13.51], [-2.28, 6.65, 14.36], [0.03, 5.3, 15.41], [-2.31, 4.05, 16.09], [-2.34, 6.57, 17.14], [-0.18, 5.4, 18.3], [6.98, 3.4, 18.55], [6.9, 1.33, 7.21], [0.0, 7.97, 7.83], [4.6, 2.66, 8.69], [6.9, 1.33, 9.82], [0.0, 7.97, 10.69], [4.6, 2.66, 11.59], [6.9, 1.33, 12.57], [4.6, -0.0, 13.51], [4.62, 2.66, 14.48], [6.87, 1.33, 15.64], [-0.09, 7.93, 16.31], [4.41, 2.73, 17.39], [6.09, 0.8, 18.52], [4.08, 1.53, 20.4], [4.6, 5.31, 7.21], [2.3, 3.98, 7.83], [2.3, 6.64, 8.69], [4.6, 5.31, 9.82], [2.3, 3.98, 10.69], [2.3, 6.64, 11.59], [4.6, 5.31, 12.57], [2.3, 3.98, 13.51], [2.28, 6.7, 14.5], [4.59, 5.36, 15.39], [2.36, 4.03, 16.2], [2.25, 6.45, 17.4], [4.74, 5.4, 18.29], [-0.41, 4.08, 20.61], [3.99, 6.8, 33.11], [6.29, 2.82, 31.63], [-0.59, 1.47, 31.63], [6.28, 0.13, 31.63], [3.99, 6.79, 29.89], [7.06, 1.48, 29.47], [0.92, 1.48, 28.82], [7.83, 0.15, 27.19], [-3.68, 6.79, 27.18], [-1.38, 2.8, 27.18], [0.98, 1.5, 25.51], [3.99, 6.81, 24.92], [7.06, 1.47, 24.51], [4.77, 5.46, 22.69], [2.45, 6.78, 22.71], [0.23, 0.13, 22.68], [7.2, 1.34, 21.29], [5.51, 3.93, 20.54], [3.99, 1.49, 33.11], [1.69, 5.48, 31.63], [4.01, 4.13, 31.63], [1.68, 2.79, 31.63], [3.99, 1.48, 29.89], [2.46, 4.13, 29.47], [5.52, 4.13, 28.82], [3.23, 2.8, 27.19], [5.52, 1.47, 27.18], [3.22, 5.46, 27.18], [5.48, 4.18, 25.52], [4.0, 1.45, 24.97], [2.46, 4.14, 24.16], [4.72, 0.13, 22.72], [2.49, 1.5, 22.64], [4.77, 2.79, 22.79], [2.72, 4.63, 20.59], [0.8, 6.78, 20.46], [-0.61, 4.15, 33.11], [1.69, 0.17, 31.63], [-0.59, 6.79, 31.63], [-2.92, 5.44, 31.63], [-0.61, 4.13, 29.89], [-2.15, 6.79, 29.47], [0.92, 6.79, 28.82], [-1.37, 5.46, 27.19], [0.92, 4.13, 27.18], [3.22, 0.15, 27.18], [0.91, 6.73, 25.52], [-0.63, 4.14, 24.97], [-2.16, 6.81, 24.26], [0.23, 2.81, 22.82], [-2.14, 4.12, 22.75], [0.13, 5.49, 22.74], [-2.36, 6.72, 20.79], [1.04, 1.76, 20.46]], "relaxed_positions_A": [[2.3, 1.33, 7.21], [-4.6, 7.97, 7.83], [0.0, 2.66, 8.69], [2.3, 1.33, 9.82], [4.6, 7.97, 10.69], [0.0, 2.66, 11.59], [2.3, 1.33, 12.57], [0.0, 0.0, 13.51], [-0.05, 2.64, 14.64], [2.3, 1.35, 15.39], [-0.01, 0.04, 16.23], [0.43, 2.78, 17.65], [2.4, 1.07, 18.27], [8.9, 0.08, 18.88], [0.0, 5.31, 7.21], [-2.3, 3.98, 7.83], [-2.3, 6.64, 8.69], [0.0, 5.31, 9.82], [6.9, 3.98, 10.69], [-2.3, 6.64, 11.59], [0.0, 5.31, 12.57], [-2.3, 3.98, 13.51], [-2.3, 6.66, 14.38], [0.02, 5.32, 15.4], [-2.31, 4.06, 16.12], [-2.35, 6.61, 17.15], [-0.21, 5.4, 18.27], [6.9, 3.48, 18.61], [6.9, 1.33, 7.21], [0.0, 7.97, 7.83], [4.6, 2.66, 8.69], [6.9, 1.33, 9.82], [0.0, 7.97, 10.69], [4.6, 2.66, 11.59], [6.9, 1.33, 12.57], [4.6, 0.0, 13.51], [4.61, 2.67, 14.5], [6.85, 1.35, 15.65], [-0.1, 7.93, 16.32], [4.4, 2.71, 17.37], [6.07, 0.81, 18.54], [4.02, 1.56, 20.42], [4.6, 5.31, 7.21], [2.3, 3.98, 7.83], [2.3, 6.64, 8.69], [4.6, 5.31, 9.82], [2.3, 3.98, 10.69], [2.3, 6.64, 11.59], [4.6, 5.31, 12.57], [2.3, 3.98, 13.51], [2.27, 6.72, 14.51], [4.57, 5.36, 15.37], [2.34, 4.04, 16.23], [2.22, 6.48, 17.36], [4.72, 5.38, 18.21], [-0.34, 4.08, 20.63], [3.98, 6.79, 33.12], [6.27, 2.81, 31.64], [-0.6, 1.46, 31.64], [6.27, 0.12, 31.64], [3.98, 6.78, 29.9], [7.04, 1.46, 29.48], [0.91, 1.46, 28.83], [7.82, 0.13, 27.2], [-3.69, 6.77, 27.19], [-1.39, 2.79, 27.19], [0.95, 1.48, 25.54], [3.99, 6.8, 24.94], [7.05, 1.45, 24.51], [4.8, 5.46, 22.72], [2.46, 6.78, 22.72], [0.21, 0.14, 22.69], [7.15, 1.37, 21.32], [5.38, 3.98, 20.57], [3.98, 1.48, 33.12], [1.67, 5.46, 31.64], [4.0, 4.12, 31.64], [1.67, 2.77, 31.64], [3.98, 1.46, 29.9], [2.44, 4.12, 29.48], [5.51, 4.12, 28.83], [3.22, 2.79, 27.2], [5.51, 1.46, 27.19], [3.21, 5.45, 27.19], [5.48, 4.15, 25.55], [3.98, 1.42, 24.96], [2.46, 4.13, 24.19], [4.73, 0.13, 22.7], [2.49, 1.47, 22.67], [4.78, 2.79, 22.83], [2.76, 4.74, 20.58], [0.85, 6.71, 20.47], [-0.62, 4.13, 33.12], [1.67, 0.15, 31.64], [-0.6, 6.77, 31.64], [-2.93, 5.43, 31.64], [-0.62, 4.12, 29.9], [-2.16, 6.77, 29.48], [0.91, 6.78, 28.83], [-1.39, 5.45, 27.2], [0.91, 4.12, 27.19], [3.21, 0.13, 27.19], [0.93, 6.73, 25.54], [-0.65, 4.13, 24.98], [-2.16, 6.78, 24.33], [0.22, 2.79, 22.84], [-2.13, 4.11, 22.72], [0.13, 5.49, 22.78], [-2.33, 6.72, 20.85], [1.01, 1.69, 20.52]], "largest_force_eV_per_A": 0.039}, "notes_on_the_results": {"warnings": ["The joined cell has rearranged, moving an atom of Mg in MgAu by 3.0 Å, and another search could end elsewhere.", "The crystals have begun to react or mix, and the values include that. These atoms have lost at least half of their shortest bonds to their own crystal, and are bonded to the other: 2 Mg of MgAu (from Au to Rh)."]}, "run_times": ["structure search with the learned potential PET-MAD and D3 (110 atoms): 212 s on 16 vCPUs (Intel Xeon).", "r²SCAN+rVV10 relaxation of a slab in our DFT code, 4 runs (56 to 110 atoms): 47 to 459 s each on 16 vCPUs (AMD EPYC, Intel Xeon).", "r²SCAN+rVV10 single point of a slab in our DFT code, 4 runs (56 to 110 atoms): 36 to 475 s each on 16 vCPUs (AMD EPYC, Intel Xeon).", "r²SCAN+rVV10 relaxation of a slab in our DFT code, 3 runs (54 to 110 atoms): 316 to 1,708 s each on 16 vCPUs (Intel Xeon).", "r²SCAN+rVV10 single point of a slab in our DFT code, 3 runs (54 to 110 atoms): 508 to 1,825 s each on 16 vCPUs (Intel Xeon)."]}